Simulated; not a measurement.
{"formula": "Ni3Rh2", "space_group": "I4/mmm", "property": "optical response and colour of a metal", "method": {"name": "r²SCAN", "program": "dft", "known_error": "In our tests on 21 metals, its reflectance near 633 nm missed the measured one by 4 percentage points in the median, but by 19 to 28 in copper, TiN and AuAl₂, and in an earlier test by 38 in VN."}, "notes": ["The spectrum is that of independent particles, without local fields or spin–orbit coupling. The free electrons' damping isn't calculated, but taken as 0.1 eV. The transitions between bands are smeared by 0.1 eV, and their lifetimes, which would smooth peaks and dips, are left out.", "A reflectance is a flat surface's at normal incidence, and the colour is that of its mirror reflection in daylight. They and ε are means over polarisations. The film is free-standing and has that mean ε, and the sunlight is AM1.5G. The sphere is far smaller than the wavelength, and a value for a range is a mean over photon energy.", "These are the figures of the magnetic order that is given, and can change much with that order. The plasma energy and colour can be far off if the moments are false.", "The lowest plasmon is taken as the first energy at which ε₁ rises through zero with an ε₂ under 2, or under 5 if that zero is sharp.", "The remaining notes are on the crystal's structure and ground state.", "r²SCAN can give a metal moments that are too large, or that the real one lacks, and can choose the wrong order."], "caution": "The crystal's structure or ground state is in some doubt; see the notes after the results.", "structure": {"cell": {"a": 2.598, "c": 17.93}, "sites": [["Ni", "2a", 0, 0, 0], ["Ni", "4e", 0, 0, 0.2033], ["Rh", "4e", 0, 0, 0.3972]], "relaxed_in": "r²SCAN", "starting_structure": "a calculated one from the Alexandria database"}, "values": {"unscreened_plasma_energy_of_free_electrons_eV": 6.92, "least_unscreened_plasma_energy_over_polarisations_eV": 6.1, "polarisation_of_plasmon_and_onset": "across c", "lowest_plasmon_eV": null, "interband_onset_eV": null, "reflectance_percent": {"450 nm": 71, "550 nm": 69, "633 nm": 74, "650 nm": 74}, "permittivity_at_633_nm": {"ε1": -21, "ε2": 28}, "interband_ε2": {"0.5 eV": 80, "0.75 eV": 63, "1 eV": 51, "1.25 eV": 47, "1.5 eV": 38, "2 eV": 26, "3 eV": 13, "5 eV": 4.7}, "plasmonic_quality_−ε1/ε2_at_633_nm": 0.74, "colour_CIELAB": {"L*": 87, "a*": 3, "b*": 0, "C*": 3}, "sunlight_absorbed_by_an_opaque_piece_percent": 25, "daylight_through_a_10_nm_film_percent": 16, "width_of_hyperbolic_range_eV": 0.0, "absorption_of_a_small_sphere_in_water_um2_per_um3": {"400 to 700 nm": 10, "700 to 1350 nm": 2.7}, "mean_interband_ε2_from_800_to_2500_nm": 53}, "ground_state": {"method": "r²SCAN", "program": "dft", "energy_above_hull_meV_per_atom": 31, "magnetic_order": "ferromagnetic"}, "notes_on_the_results": {"notes": ["The free electrons' plasma energy is 6.92 eV (7.3 across c and 6.1 along c). The plasmon is given for light polarised across c, where the crystal conducts best. That polarisation's ε₁ first rises through zero at 8.57 eV, but with an ε₂ of 2.1 that is too damped to count as a plasmon. With such a loss a zero counts only if its width is under a fifth of its energy, and this one's width is 5.94 eV. That polarisation has no plasmon up to 24 eV.", "For light polarised across c, the ε₂ of the transitions between bands is already over 1 at 0.3 eV, the lowest energy that is looked at, so no onset is given.", "The absorption of a small sphere of it in water has no strong, clear peak between 0.5 and 5 eV, but rises to 113 μm² per μm³ by 5 eV. The sphere's plasmon needs ε₁ near −3.5 and a small ε₂.", "The remaining notes are on the crystal's structure and ground state.", "Another structure of this formula, one from Alexandria in space group Immm, lies 13 meV per atom below the crystal.", "The ground state leaves out spin–orbit coupling, which is strong on Rh, and can change or remove the moments, and with them the order and any gap."]}, "run_times": {"this_property": ["r²SCAN single point with independent-particle optics (5 atoms, 1,600 k-points, 95 bands, k·p interpolation between the k-points, spin-polarised): 92 s on 4 vCPUs (AMD EPYC)."]}}